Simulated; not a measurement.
{"formula": "K2AuP", "space_group": "Cmcm", "property": "point defect", "of": {"defect": "Au vacancy"}, "method": {"name": "HSE06 supercell at one k-point, with the atoms held where r²SCAN+rVV10 left them after a search in PBEsol, and corrected for its size", "program": "VASP 6.6.1, with our DFT code for the band gap and the permittivities, and pydefect 0.10.1 for the correction"}, "notes": ["Charges from +3 to −1 were calculated, in a supercell of 48 atoms whose images lie 9.7 Å apart. There, at one mean-value k-point, away from Γ, VASP relaxed 13 defect structures with PBEsol, and then, with r²SCAN+rVV10, the best at each charge that the defect held. A relaxation stops, often at its first step in the second functional, once it is predicted to gain under 4 meV more in the first or 8 meV in the second, and that gain is counted. One that runs out of steps may have up to 50 meV left. The size correction (after Kumagai and Oba) uses a static permittivity of 7.5 to 15.5 by axis.", "Only the nearest neighbours are listed, so longer bonds may be left out.", "The remaining notes are on the crystal's structure and ground state.", "The gap in r²SCAN+rVV10 is typically 20 to 30% too narrow, by our tests."], "caution": "Some of these results are doubtful; see the notes after them.", "structure": {"cell": {"a": 9.68, "b": 7.396, "c": 6.086}, "sites": [["K", "8g", 0.1716, 0.3541, 0.25], ["Au", "4a", 0, 0, 0], ["P", "4c", 0, 0.7485, 0.25]], "relaxed_in": "r²SCAN+rVV10", "starting_structure": "a measured one from the Crystallography Open Database"}, "values": {"host_band_gap_eV": 1.49, "stable_charges": null, "transition_levels": [{"charges": "+2/+1", "above_valence_band_eV": null, "below_conduction_band_eV": null}, {"charges": "+1/-1", "above_valence_band_eV": null, "below_conduction_band_eV": null}]}, "ground_state": {"method": "r²SCAN+rVV10", "program": "our DFT code", "energy_above_hull_meV_per_atom": 0, "magnetic_order": "none"}, "notes_on_the_results": {"notes": ["VASP then ran HSE06 on four of the defect's structures and on the perfect cell, with the atoms held. Those are the states that were stable in r²SCAN or might become so, and the hybrid hasn't tested any other charge. The valence-band top is the perfect cell's highest level, moved by r²SCAN's step from its k-point to the true top, and the gap of 1.5 eV is HSE06's by our DFT code. These values leave out spin–orbit coupling, which narrows the ground state's gap by 0.10 eV.", "As the Fermi level rises through the gap, the defect's charge seems to go from +2 to +1, then −1. (+2/+1) isn't settled, and came out 0.17 eV above the valence-band top and 1.32 eV below the conduction-band bottom. (+1/−1) isn't settled: at a charge of 0, the search for a trapped hole found only one that has at most a quarter of its orbital on any one atom, and whose depth this method can't give. Such a carrier can still be a small polaron that one atom shares with its neighbours. By r²SCAN or r²SCAN+rVV10, with the self-interaction taken out, most that we examined had over two thirds of their orbital on seven atoms. Whatever that state's energy, the charges +1 and −1 cross 0.55 eV above the valence-band top and 0.94 eV below the conduction-band bottom, so the acceptor level is at least that deep. The charge of +1 may not be stable at all, since the state at a charge of 0 may lie lower.", "Counting from the valence-band top, the study from r²SCAN+rVV10's energies, in the same gap, has (+2/+1) at 0.19 eV; (+1/−1) unsettled at 0.43 eV. Not all of that study's levels are settled.", "At a charge of −1, its 2 nearest P (at first 2.40 Å away) move about 0.2 Å outwards. At a charge of +1, one P atom nearby moves 1.2 Å towards the site, and then has 1 Au at 2.35 Å, 1 P at 2.37 Å and 4 K at 3.27 to 3.31 Å, while one other P atom moves 1.2 Å towards the site. At a charge of +2, with one unpaired electron and 61% of the atoms' spin on two P, one P atom nearby moves 1.3 Å towards the site, and then has 1 P at 2.23 Å and 1 Au at 2.35 Å, while one other P atom moves 1.3 Å towards the site.", "That near the valence-band top, and at so high a charge, (+2/+1) may not lie in the gap at all, given the error of the correction for the cell's size."], "on_the_method": {"known_error": "This sort of defect wasn't checked systematically, but donors' levels deeper than 0.1 eV were 0.3 eV from measured ones on average, and anion vacancies' 0.5 eV."}}, "run_times": {"this_property": ["Our DFT code, r²SCAN single point, 2 runs (8 atoms): 8 s (48 k-points) and 9 s (180 k-points) on 4 vCPUs (AMD EPYC).", "Our DFT code, r²SCAN single point with band energies, 2 runs (8 atoms, 48 k-points): 8 s (bands at 8 k-points) and 9 s (bands at 70 k-points) on 4 vCPUs (AMD EPYC).", "Our DFT code, HSE06 single point with band energies (8 atoms, 105 k-points, bands at 1 k-point): 71 s on 16 vCPUs (AMD EPYC).", "Our DFT code, r²SCAN single point with band energies (8 atoms, 105 k-points, bands at 4 k-points): 8 s on 4 vCPUs (AMD EPYC).", "Our DFT code, r²SCAN DFPT Γ-point phonons, permittivity and Born charges with their ground state (8 atoms, 5×5×5 k-mesh, further k-points of its own for the field's response): 44 s on 16 vCPUs (AMD EPYC).", "pydefect, finite-size charge corrections, 23 runs: 2 to 4 s each on 4 vCPUs, summing to 62 s.", "Its runs, timed or not, include those on the perfect crystal, and the semilocal search for the defect's structures."]}}